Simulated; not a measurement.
{"formula": "TaFe4Zn", "space_group": "F-43m", "property": "magnetic moments under pressure", "method": {"name": "r²SCAN, from cells of slightly less and more volume with the shape and atoms relaxed, at 0 K", "program": "dft", "known_error": "In our tests of r²SCAN on three strongly magnetic metals, the net moment's fall with pressure was within 12% of the measured one in two of them, but three times too small in YFe₂, and in 29 crystals whose d ln m/d ln V was 1 or more, another meta-GGA found no magnetic order in half, and typically differed by a factor of two in the rest."}, "notes": ["The values leave out spin–orbit coupling.", "The remaining notes are on the crystal's structure and ground state.", "r²SCAN puts the magnetic metals Cr, Fe and Co too low in energy beside many of their compounds, so one that has been made can seem unstable, most of all where that element is among its competing phases.", "The magnetic orders were compared without spin–orbit coupling, which is strong on Ta, and can change which is lowest.", "r²SCAN can give a metal moments that are too large, or that the real one lacks, and can choose the wrong order."], "values": {"log_moment_slope_with_log_volume": 1.41, "hydrostatic_bulk_modulus_GPa": 171}, "structure": {"cell": {"a": 6.734}, "sites": [["Ta", "4a", 0, 0, 0], ["Fe", "16e", 0.6244, 0.6244, 0.6244], ["Zn", "4c", 0.25, 0.25, 0.25]], "relaxed_in": "r²SCAN", "starting_structure": "a calculated one from the Open Quantum Materials Database"}, "ground_state": {"method": "r²SCAN", "program": "dft", "energy_above_hull_meV_per_atom": 66, "magnetic_order": "ferrimagnetic"}, "notes_on_the_results": {"notes": ["With 2% less and more volume (steps of 0.02 in ln V), and the shape and atoms relaxed, in the same magnetic order, the pressure changes by +3.66 and −3.20 GPa, which is a bulk modulus of 171 GPa.", "The integral of the spin density's size, which is 1.78 μB per atom, changes by −2.70% when squeezed and by +2.94% when stretched, so d ln m/d ln V is 1.41. The net moment changes by −0.107 and +0.131 μB per formula unit."]}, "run_times": {"this_property": ["r²SCAN relaxation in a fixed cell, 3 runs (6 atoms, 11×11×11 k-mesh, spin-polarised): from 8 s (1 step) to 11 s (3 steps) on 16 vCPUs (AMD EPYC), summing to 30 s."]}}